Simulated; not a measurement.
{"formula": "BaAg2In", "space_group": "P6_3/mmc", "property": "optical response and colour of a metal", "method": {"name": "r²SCAN", "program": "dft", "known_error": "In our tests on 21 metals, its reflectance near 633 nm missed the measured one by 4 percentage points in the median, but by 19 to 28 in copper, TiN and AuAl₂, and in an earlier test by 38 in VN."}, "notes": ["The spectrum is that of independent particles, without local fields or spin–orbit coupling. The free electrons' damping isn't calculated, but taken as 0.1 eV. The transitions between bands are smeared by 0.1 eV, and their lifetimes, which would smooth peaks and dips, are left out.", "A reflectance is a flat surface's at normal incidence, and the colour is that of its mirror reflection in daylight. They and ε are means over polarisations. The film is free-standing and has that mean ε, and the sunlight is AM1.5G. The sphere is far smaller than the wavelength, and a value for a range is a mean over photon energy. The dip is the lowest clear local minimum from 390 to 750 nm, and its place is only rough.", "r²SCAN puts the filled d bands of Ag too high, so any transitions from them begin too low, in a true metal by some tenths of an eV.", "The lowest plasmon is taken as the first energy at which ε₁ rises through zero with an ε₂ under 2, or under 5 if that zero is sharp. The strongest peak of energy loss can lie far higher. Over 8 eV ε₁ often grazes zero, so the plasmon can be many eV wide, and another zero could have counted. Its energy hasn't been tested against measurement."], "values": {"unscreened_plasma_energy_of_free_electrons_eV": 4.7, "least_unscreened_plasma_energy_over_polarisations_eV": 2.4, "polarisation_of_plasmon_and_onset": "across c", "lowest_plasmon_eV": 8.06, "interband_onset_eV": null, "reflectance_percent": {"450 nm": 42, "550 nm": 64, "633 nm": 59, "650 nm": 57}, "permittivity_at_633_nm": {"ε1": -6.3, "ε2": 12}, "dip_in_reflectance": {"wavelength_nm": 420, "reflectance_percent": 27}, "interband_ε2": {"0.5 eV": 57, "0.75 eV": 43, "1 eV": 23, "1.25 eV": 12, "1.5 eV": 8.1, "2 eV": 12, "3 eV": 4.8, "5 eV": 4.7}, "plasmonic_quality_−ε1/ε2_at_633_nm": 0.5, "colour_CIELAB": {"L*": 83, "a*": -9, "b*": 19, "C*": 21}, "sunlight_absorbed_by_an_opaque_piece_percent": 38, "daylight_through_a_10_nm_film_percent": 46, "width_of_hyperbolic_range_eV": 0.0, "absorption_of_a_small_sphere_in_water_um2_per_um3": {"400 to 700 nm": 35, "700 to 1350 nm": 6.8}, "mean_interband_ε2_from_800_to_2500_nm": 27}, "structure": {"cell": {"a": 4.844, "c": 11.379}, "sites": [["Ba", "2c", "1/3", "2/3", 0.25], ["Ag", "4f", "1/3", "2/3", 0.5441], ["In", "2a", 0, 0, 0]], "relaxed_in": "r²SCAN", "starting_structure": "a calculated one from the Alexandria database"}, "ground_state": {"method": "r²SCAN", "program": "dft", "energy_above_hull_meV_per_atom": 48, "magnetic_order": "none"}, "notes_on_the_results": {"notes": ["The free electrons' plasma energy is 4.70 eV (5.5 across c and 2.4 along c). The plasmon is given for light polarised across c, where the crystal conducts best. That polarisation's ε₁ first rises through zero at 2.96 eV, but with an ε₂ of 3.7 that is too damped to count as a plasmon. With such a loss a zero counts only if its width is under a fifth of its energy, and this one's width is 0.74 eV. The lowest zero that is sharp, or has little loss, is the plasmon at 8.06 eV. By axis, the lowest plasmons are: none under 8 eV (a zero at 2.96 eV is too damped) across c and 5.93 eV (a zero at 0.45 eV is too damped) along c.", "Up to 8 eV, the mean ε₂ of the transitions between bands has local peaks of 57 at 0.5 eV, 12 at 1.9 eV and 8.3 at 3.4 eV. For light polarised across c, the ε₂ of the transitions between bands is already over 1 at 0.3 eV, the lowest energy that is looked at, so no onset is given. A clear window, in which it stays under 1 just above the plasmon, is looked for only where the plasmon lies under 5 eV.", "At 633 nm, by axis, ε is −10 + 12i across c and 1.1 + 13i along c. Depending on the polarisation, it reflects 66% across c and 44% along c, a contrast of 22 points.", "Between 0.5 and 5 eV, a small sphere of it in water absorbs with its most prominent peak at 2.68 eV, where its cross-section for each volume is 81 μm² per μm³ and ε is −3.5 + 2.6i for the polarisation that absorbs most. The sphere's plasmon needs ε₁ near −3.5 and a small ε₂.", "From 4.77 eV to 5.46 eV, ε₁ is negative for one polarisation and positive for another, and that is the widest of several such stretches. But to count as hyperbolic it has to be larger in size than ε₂ in both, and no such range is 0.05 eV wide. Within that stretch it comes nearest at 4.92 eV, where ε is −1.1 + 4.8i across c and 0.59 + 4.2i along c."]}, "run_times": {"this_property": ["r²SCAN single point with independent-particle optics (8 atoms, 324 k-points, 135 bands, k·p interpolation between the k-points): 73 s on 4 vCPUs (Intel Xeon)."]}}